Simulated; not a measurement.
{"formula": "Ca3Mo2O7", "space_group": "Cc", "property": "phonon spectrum", "method": {"name": "harmonic phonons by finite displacements in r²SCAN+U", "program": "The DFT code for the forces and phonopy 4.13 for the interpolation, with our own scripts for the force constants and sums", "known_error": "In our tests of r²SCAN on magnetic insulators, mostly with a U, the highest optical frequency at Γ, without any longitudinal shift, was typically 1% from the measured one and at worst 35% (17 crystals), and the entropy, which lacks the spins' part, up to 22% too low (4)."}, "notes": ["The force constants are from frozen waves at 6 distinct wavevectors, on a superlattice that is at least 11 Å across.", "The LO–TO splitting is from Born charges and ε∞ found by perturbation theory with PBEsol+U, on the crystal as relaxed in PBEsol+U, with a U of 4.38 eV on Mo, so the longitudinal modes and the highest frequency are less sure than the rest.", "The optical frequencies at Γ are without the shift of the longitudinal modes.", "The sums over the modes are given whether or not the crystal survives to each temperature, and leave out anharmonicity, thermal expansion and the spins' part.", "An instability between the calculated wavevectors could be missed, as could a weak one to a uniform strain.", "The Debye temperature is that of a Debye spectrum with the same mean frequency, and can lie far from the usual one, which rests on the sound waves.", "The dispersion's lines are in the reciprocal axes of the conventional cell, and run from Γ up to the wave that doubles the primitive cell. A point with * is interpolated, which is least sure for the lowest branches, and can make a real mode imaginary. At ζ = 0 the longitudinal modes have their shift for that direction.", "Wavevectors q are in the reciprocal axes of the conventional cell.", "The remaining notes are on the crystal's structure and ground state.", "The gap in r²SCAN+U may be too narrow, but a U on Mo or W can also open a gap in a crystal that is really a metal.", "r²SCAN+U can choose the wrong magnetic order, or give one to a crystal that really has none.", "With a U, an order of the d orbitals can distort a crystal far more than it really does."], "caution": "Some of these results are doubtful; see the notes after them.", "structure": {"cell": {"a": 19.339, "b": 5.528, "c": 5.706, "beta": 90.16}, "sites": [["Ca", "4a", 0, 0.2342, 0], ["Ca", "4a", 0.1889, 0.2415, 0.8916], ["Ca", "4a", 0.3114, 0.2576, 0.3885], ["Mo", "4a", 0.1005, 0.2522, 0.4461], ["Mo", "4a", 0.3992, 0.2481, 0.9427], ["O", "4a", 0.0812, 0.0447, 0.7514], ["O", "4a", 0.1186, 0.4552, 0.1451], ["O", "4a", 0.1999, 0.164, 0.4788], ["O", "4a", 0.3001, 0.3379, 0.9808], ["O", "4a", 0.38, 0.0535, 0.6549], ["O", "4a", 0.4205, 0.4451, 0.2356], ["O", "4a", 0.4997, 0.1581, 0.9169]], "relaxed_in": "r²SCAN+U (U = 2.7 eV on Mo)", "starting_structure": "a calculated one from the Materials Project"}, "values": {"has_imaginary_modes": false, "highest_frequency_cm-1": 743, "optical_frequencies_at_gamma_cm-1": [99, 101, 140, 147, 147, 154, 162, 162, 173, 173, 184, 189, 196, 205, 209, 211, 220, 225, 226, 227, 229, 231, 237, 241, 251, 265, 266, 267, 275, 276, 282, 290, 292, 310, 312, 320, 322, 325, 331, 337, 338, 342, 356, 372, 381, 385, 393, 396, 406, 413, 419, 422, 424, 426, 460, 501, 505, 515, 516, 522, 529, 555, 594, 620, 630, 660, 693, 734, 741], "highest_longitudinal_frequency_at_gamma_cm-1": 742, "frequencies_at_zone_boundary_cm-1": {"q = (1, 0, 0)": [56, 60, 66, 73, 105, 140, 142, 145, 150, 153, 166, 172, 174, 185, 190, 195, 196, 210, 211, 216, 219, 223, 225, 232, 233, 242, 245, 253, 261, 271, 274, 276, 281, 287, 289, 290, 310, 315, 315, 326, 326, 334, 337, 344, 345, 359, 364, 388, 390, 395, 406, 412, 414, 420, 420, 428, 429, 463, 509, 510, 516, 529, 530, 539, 595, 620, 629, 658, 687, 716, 734, 741], "q = (1/2, 1/2, 0)": [71, 97, 109, 115, 124, 127, 128, 133, 142, 147, 152, 155, 160, 169, 184, 191, 201, 204, 208, 214, 219, 222, 224, 230, 232, 241, 247, 248, 253, 257, 259, 269, 283, 285, 288, 302, 306, 313, 318, 322, 333, 339, 345, 354, 356, 359, 369, 373, 381, 392, 398, 401, 424, 426, 442, 445, 454, 468, 521, 533, 556, 563, 567, 571, 590, 596, 607, 610, 710, 718, 722, 740], "q = (0, 0, 1/2)": [92, 92, 104, 104, 121, 121, 131, 131, 145, 145, 155, 155, 174, 174, 182, 182, 188, 188, 206, 206, 224, 224, 241, 241, 245, 245, 265, 265, 273, 273, 278, 278, 284, 284, 290, 290, 305, 305, 310, 310, 325, 325, 345, 345, 358, 358, 370, 370, 387, 387, 400, 400, 429, 429, 438, 438, 454, 454, 510, 510, 562, 562, 576, 576, 596, 596, 608, 608, 716, 716, 731, 731], "q = (1/2, 1/2, 1/2)": [98, 100, 102, 105, 125, 128, 137, 139, 143, 145, 153, 153, 157, 160, 171, 172, 188, 189, 192, 194, 203, 204, 209, 216, 225, 226, 237, 244, 252, 261, 275, 280, 287, 293, 298, 303, 310, 313, 319, 322, 342, 345, 352, 356, 361, 365, 369, 373, 390, 392, 398, 400, 437, 438, 447, 448, 466, 468, 505, 508, 517, 518, 547, 550, 572, 576, 605, 607, 719, 719, 728, 729], "q = (1, 0, 1/2)": [99, 99, 114, 114, 119, 119, 129, 129, 137, 137, 154, 154, 179, 179, 180, 180, 197, 197, 215, 215, 226, 226, 232, 232, 239, 239, 254, 254, 263, 263, 272, 272, 282, 282, 292, 292, 308, 308, 320, 320, 328, 328, 344, 344, 363, 363, 374, 374, 385, 385, 402, 402, 426, 426, 435, 435, 451, 451, 533, 533, 561, 561, 572, 572, 586, 586, 612, 612, 714, 714, 734, 734]}, "dispersion_cm-1": {"(ζ, 0, 0)": {"ζ = 0": [0, 0, 0, 99, 102, 140, 147, 147, 153, 162, 162, 173, 175, 184, 189, 196, 205, 209, 212, 223, 226, 227, 228, 229, 234, 239, 241, 252, 265, 267, 272, 276, 277, 282, 290, 292, 310, 312, 320, 322, 325, 332, 337, 342, 347, 357, 372, 382, 385, 393, 406, 412, 419, 422, 422, 424, 434, 460, 505, 510, 515, 516, 529, 555, 594, 620, 630, 660, 687, 702, 734, 741], "ζ = 1/2*": [32, 32, 63, 88, 91, 138, 146, 148, 156, 163, 165, 172, 175, 183, 186, 191, 199, 212, 214, 217, 220, 225, 227, 235, 236, 241, 243, 251, 255, 273, 273, 277, 280, 285, 290, 290, 310, 314, 317, 324, 326, 333, 337, 343, 346, 358, 368, 386, 387, 394, 406, 412, 416, 421, 421, 426, 431, 461, 508, 510, 516, 520, 530, 549, 594, 620, 629, 659, 687, 709, 734, 741], "ζ = 1": [56, 60, 66, 73, 105, 140, 142, 145, 150, 153, 166, 172, 174, 185, 190, 195, 196, 210, 211, 216, 219, 223, 225, 232, 233, 242, 245, 253, 261, 271, 274, 276, 281, 287, 289, 290, 310, 315, 315, 326, 326, 334, 337, 344, 345, 359, 364, 388, 390, 395, 406, 412, 414, 420, 420, 428, 429, 463, 509, 510, 516, 529, 530, 539, 595, 620, 629, 658, 687, 716, 734, 741]}, "(0, ζ, 0)": {"ζ = 0": [0, 0, 0, 99, 101, 139, 147, 148, 154, 162, 162, 173, 173, 185, 196, 198, 205, 209, 211, 220, 225, 226, 227, 231, 231, 237, 241, 251, 265, 266, 268, 275, 279, 285, 290, 296, 310, 313, 320, 323, 325, 331, 338, 338, 356, 362, 376, 381, 390, 396, 406, 413, 417, 421, 424, 426, 447, 460, 501, 507, 515, 518, 522, 550, 594, 620, 630, 660, 692, 693, 734, 742], "ζ = 1/2*": [70, 101, 106, 118, 122, 126, 128, 132, 136, 152, 154, 160, 161, 166, 184, 191, 201, 203, 208, 214, 216, 224, 228, 230, 233, 240, 243, 246, 249, 257, 260, 278, 280, 284, 285, 302, 307, 313, 320, 324, 332, 340, 344, 353, 357, 359, 369, 373, 382, 392, 398, 402, 423, 428, 442, 445, 454, 468, 517, 538, 557, 559, 565, 574, 590, 598, 606, 610, 710, 719, 721, 740], "ζ = 1": [56, 60, 66, 73, 105, 140, 142, 145, 150, 153, 166, 172, 174, 185, 190, 195, 196, 210, 211, 216, 219, 223, 225, 232, 233, 242, 245, 253, 261, 271, 274, 276, 281, 287, 289, 290, 310, 315, 315, 326, 326, 334, 337, 344, 345, 359, 364, 388, 390, 395, 406, 412, 414, 420, 420, 428, 429, 463, 509, 510, 516, 529, 530, 539, 595, 620, 629, 658, 687, 716, 734, 741]}, "(0, 0, ζ)": {"ζ = 0": [0, 0, 0, 99, 101, 141, 147, 147, 153, 162, 162, 173, 173, 184, 189, 199, 205, 209, 212, 220, 226, 227, 227, 229, 233, 239, 241, 252, 265, 267, 267, 276, 280, 282, 292, 295, 310, 312, 322, 323, 330, 334, 337, 342, 342, 372, 377, 385, 393, 396, 398, 406, 419, 422, 423, 424, 431, 460, 501, 505, 516, 522, 529, 555, 594, 619, 625, 660, 690, 702, 734, 741], "ζ = 1/4*": [53, 61, 98, 115, 117, 128, 129, 138, 139, 153, 154, 160, 164, 181, 184, 188, 198, 203, 212, 219, 222, 225, 231, 232, 235, 252, 256, 263, 264, 265, 273, 277, 285, 288, 293, 295, 303, 309, 316, 317, 325, 333, 338, 345, 349, 365, 373, 376, 391, 392, 400, 400, 421, 425, 431, 434, 443, 460, 508, 508, 531, 540, 544, 572, 595, 605, 617, 641, 698, 713, 731, 739], "ζ = 1/2": [92, 92, 104, 104, 121, 121, 131, 131, 145, 145, 155, 155, 174, 174, 182, 182, 188, 188, 206, 206, 224, 224, 241, 241, 245, 245, 265, 265, 273, 273, 278, 278, 284, 284, 290, 290, 305, 305, 310, 310, 325, 325, 345, 345, 358, 358, 370, 370, 387, 387, 400, 400, 429, 429, 438, 438, 454, 454, 510, 510, 562, 562, 576, 576, 596, 596, 608, 608, 716, 716, 731, 731]}}, "density_of_states": {"bin_width_cm-1": 40, "percent_of_modes": [0, 1, 5, 10, 10, 10, 9, 10, 9, 8, 6, 4, 2, 6, 3, 3, 0, 2, 4]}, "mean_frequency_cm-1": 332, "mean_frequency_by_element_cm-1": {"Ca": 216, "Mo": 247, "O": 407}, "debye_temperature_of_the_mean_frequency_K": 637, "widest_gap_cm-1": 31, "branch_groups": [{"branches": 58, "range_cm-1": [0, 470], "kinetic_energy_percent": {"O": 50, "Ca": 31, "Mo": 20}}, {"branches": 10, "range_cm-1": [501, 660], "kinetic_energy_percent": {"O": 94}}, {"branches": 4, "range_cm-1": [687, 743], "kinetic_energy_percent": {"O": 96}}], "zero_point_energy_meV_per_atom": 61.8, "vibrational_free_energy_meV_per_atom": {"50 K": 62, "100 K": 60, "200 K": 52, "298 K": 36, "600 K": -52, "1000 K": -224}, "vibrational_entropy_J_per_K_mol_atoms": {"50 K": 0.8, "100 K": 4.1, "200 K": 12.4, "298 K": 19.6, "600 K": 34.9, "1000 K": 47.1}, "isochoric_heat_capacity_J_per_K_mol_atoms": {"50 K": 2.3, "100 K": 7.9, "200 K": 16.0, "298 K": 19.8, "600 K": 23.4, "1000 K": 24.4}, "isochoric_specific_heat_at_298_K_J_per_g_K": 0.56, "mean_on_site_force_constant_N_per_m": {"Ca": 128, "Mo": 437, "O": 182}, "rms_displacement_along_one_axis_at_298_K_Å": {"Ca": 0.082, "Mo": 0.057, "O": 0.084}, "rms_displacement_along_one_axis_at_0_K_Å": {"Ca": 0.048, "Mo": 0.031, "O": 0.057}, "rms_displacement_by_axis_at_298_K_Å": {"Ca": {"a": 0.077, "b": 0.086, "c": 0.084}, "Mo": {"a": 0.06, "b": 0.056, "c": 0.055}, "O": {"a": 0.083, "b": 0.084, "c": 0.085}}}, "ground_state": {"method": "r²SCAN+U", "program": "dft", "energy_above_hull_meV_per_atom": 10, "magnetic_order": "antiferromagnetic"}, "notes_on_the_results": {"notes": ["The zone's boundary is listed only where a wave doubles the cell. The softest mode there has 51% of its kinetic energy on Mo, 25% on O and 24% on Ca, and moves the atoms mostly along c.", "The forces are those of its calculated antiferromagnetic order at 0 K.", "Its d or f orbitals are ordered, and how its modes split depends on which of their states the search found.", "The remaining notes are on the crystal's structure and ground state.", "The crystal's relaxation began in space group Cmc2_1 with 24 atoms in the primitive cell, and didn't keep that symmetry."]}, "run_times": {"this_property": ["r²SCAN+U single point, 328 runs (spin-polarised): from 41 s (24 atoms, 96 k-points) to 4.5 min (48 atoms, 48 k-points) on 16 vCPUs (AMD EPYC), summing to 11 h.", "PBEsol+U single point, 4 runs (24 atoms, spin-polarised): from 15 s (25 k-points, light settings) to 32 s (32 k-points) on 4 vCPUs (AMD EPYC), summing to 97 s.", "PBEsol+U search for the lowest filling of the orbitals, 2 runs (24 atoms, 15 k-points, spin-polarised, light settings): 24 to 99 s each on 4 vCPUs (AMD EPYC).", "PBEsol+U relaxation, 2 runs (24 atoms, spin-polarised): 38 s (32 k-points, 9 steps) and 50 s (147 k-points, 2 steps) on 16 vCPUs (AMD EPYC).", "PBEsol+U single point with band energies, 2 runs (24 atoms, 147 k-points, spin-polarised): 57 s (bands at 23 k-points) and 98 s (bands at 129 k-points) on 16 vCPUs (AMD EPYC).", "PBEsol+U DFPT permittivity and Born charges with their ground state (24 atoms, 72 k-points, 576-point k-mesh for the field's response in a reduced basis, spin-polarised): 13 min on 32 vCPUs (Intel Xeon).", "phonopy, phonon spectrum and thermal properties from given force constants (24 atoms): 31 s on 4 vCPUs (Intel Xeon).", "phonopy, phonon density of states from given force constants (24 atoms): 12 s on 4 vCPUs (Intel Xeon).", "phonopy, phonon dispersion from given force constants (24 atoms): 2 s on 4 vCPUs (Intel Xeon).", "Together these used 191 vCPU-hours."]}}